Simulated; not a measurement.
{"material": "amorphous Si₁₂Te₈₂Se₆", "family": "infrared chalcogenide glasses", "design": {"base": "Te", "second": "Si", "second_percent": 12, "third": "Se", "third_percent": 6, "fourth": null, "fourth_percent": 0}, "nominal_atomic_percent": {"Se": 6.0, "Si": 12.0, "Te": 82.0}, "method": "One cell of this glass, which learned potentials quenched from the melt and DFT then relaxed. One cell's values scatter about the glass's. The melts were cooled under a load, which was chosen to bring six trial glasses near their measured densities. So fast a quench leaves more disorder than a real glass has, and the composition may really crystallise or unmix. VASP then calculated the cells in r²SCAN+rVV10 at one k-point, without spin. A learned potential proposes how the ions follow a strain or a field, and directions in which it slides are pinned. That can leave one cell's modulus a fifth too high. The moduli are Voigt's averages, an upper bound. Neighbours are counted within 0.4 Å of the sum of their covalent radii but not across four-membered rings, and their means are over the atoms. The mean bond length averages each kind of bond's median. The formation energy is from the elements' crystals and molecules, with no correction. The electrons' responses are plain r²SCAN's. The spectrum is of independent electrons on a finer mesh, with the empty bands raised by HSE06's shift. Tauc's line is fitted where α is 100,000 to 400,000 per cm. The index is at 1550 nm, from that spectrum alone. The index leaves out the defects' absorption, below the Tauc gap or under 0.25 eV in r²SCAN. A nearly gapless cell's index can be a fifth from the others'.", "check_against_measurements": {"summary": "Against measurements on chalcogenide films and glasses, this method's mean error, and its root-mean-square error in a change, were: density 3% low and 4% (32 cases, and 1 with no value); Young's modulus 14% low and 20% (32 cases); index 7% high and 11% (18 cases); dielectric constant κ 4% high and 24% (8 cases, and 2 with no value); Tauc gap 22% low and 29% (27 cases). Over amorphous materials of all sorts, they were 1% high and 2% for 50 bond lengths, and 1% high and 13% for 53 coordination numbers. Between like materials the Tauc gap did no better than predicting no change. There were too few cases to judge dielectric constant κ. No formation energy or thermal conductivity was compared.", "properties": {"density": {"bar": "met", "least_change_taken_as_resolved": "10%"}, "Young's modulus": {"bar": "missed, with an error in a change of 20%, against a bar of 13% and 44% for predicting no change", "least_change_taken_as_resolved": "22%"}, "refractive index": {"bar": "missed, with an error in a change of 11%, against a bar of 3.5% and 22% for predicting no change", "least_change_taken_as_resolved": "13%"}, "mean bond length": {"bar": "missed, with an error in a change of 2.7% among films, against a bar of 2% and 22% for predicting no change", "least_change_taken_as_resolved": "4%"}, "mean coordination number": {"bar": "missed, with an error in a change of 13% (15% among films), against a bar of 10% and 69% for predicting no change", "least_change_taken_as_resolved": "17%"}}, "failed": {"Tauc gap, between like materials": "an error in a change of 29%, against a bar of 9% and 24% for predicting no change"}}, "atoms_in_the_cell": {"Se": 6, "Si": 12, "Te": 82}, "density_g_per_cm3": 5.153, "youngs_modulus_gpa": 16.496, "mean_coordination": 2.4, "mean_bond_length_angstrom": 2.68, "formation_energy_ev_per_atom": 0.053, "refractive_index": 3.948, "tauc_gap_ev": 0.732, "bulk_modulus_gpa": 13.528, "shear_modulus_gpa": 6.36, "hse06_gap_between_levels_at_gamma_ev": 1.059, "failures": ["It gave no response to a field. The electrons didn't reach self-consistency."], "structure_from_the_learned_potential": {"cubic_cell_side_angstrom": 15.091, "positions_angstrom": {"Se": [[2.676, 4.258, 12.938], [12.215, 14.616, 2.941], [5.341, 3.542, 3.695], [5.706, 0.62, 1.844], [0.129, 0.986, 4.073], [12.228, 2.688, 5.199]], "Si": [[2.413, 2.292, 14.093], [13.053, 0.605, 4.755], [13.892, 1.086, 0.274], [13.256, 3.868, 3.502], [0.684, 5.34, 13.147], [5.813, 5.379, 2.391], [5.446, 14.822, 14.843], [4.633, 11.976, 12.836], [4.735, 2.681, 1.665], [12.921, 0.569, 8.419], [14.368, 14.982, 2.23], [9.515, 4.747, 3.445]], "Te": [[3.812, 12.925, 15.019], [3.601, 3.224, 7.346], [0.643, 12.94, 1.885], [1.288, 10.167, 14.607], [7.601, 11.544, 10.377], [5.8, 4.439, 11.024], [2.404, 11.195, 11.867], [4.513, 6.466, 5.742], [7.1, 7.634, 8.536], [10.672, 1.688, 8.319], [3.751, 6.843, 9.027], [12.49, 14.031, 6.532], [10.899, 1.3, 12.414], [5.711, 13.648, 11.303], [12.003, 14.758, 14.393], [3.579, 7.554, 11.883], [0.444, 11.694, 7.932], [7.169, 1.694, 9.504], [14.271, 8.111, 6.509], [3.281, 14.91, 5.774], [8.794, 2.472, 13.727], [0.764, 7.216, 11.463], [10.538, 13.396, 9.919], [13.481, 11.857, 0.397], [9.301, 10.763, 6.783], [1.88, 4.825, 8.862], [3.107, 8.108, 14.917], [11.3, 3.836, 9.902], [3.626, 13.3, 3.56], [6.217, 0.659, 5.463], [6.485, 10.239, 13.148], [0.377, 0.962, 13.36], [4.592, 1.396, 13.143], [7.418, 14.673, 7.652], [9.379, 6.234, 11.913], [4.112, 7.099, 3.08], [13.857, 3.883, 12.441], [7.718, 14.046, 14.043], [7.505, 7.179, 5.723], [3.974, 10.465, 9.575], [10.016, 8.714, 13.717], [8.997, 14.159, 1.442], [0.173, 12.029, 5.057], [1.915, 9.102, 8.2], [12.87, 6.49, 11.88], [2.223, 2.577, 1.474], [13.361, 10.285, 11.301], [10.269, 8.355, 5.74], [14.961, 1.962, 7.912], [12.553, 10.483, 3.911], [10.311, 9.514, 2.563], [11.783, 5.945, 3.409], [6.074, 11.455, 6.963], [10.644, 11.161, 11.626], [9.023, 1.387, 4.831], [12.799, 7.611, 14.457], [0.479, 4.467, 4.388], [10.486, 11.008, 0.226], [5.581, 9.273, 0.546], [8.442, 4.186, 5.668], [5.714, 4.379, 0.093], [10.95, 5.968, 8.133], [9.274, 2.512, 2.277], [9.34, 12.642, 4.7], [7.407, 4.654, 8.783], [0.447, 7.173, 4.085], [3.638, 12.799, 7.792], [5.8, 10.184, 4.544], [4.142, 1.404, 9.325], [13.068, 3.371, 0.988], [0.271, 6.335, 0.294], [2.767, 10.859, 4.512], [7.275, 12.27, 2.846], [13.185, 14.304, 10.489], [1.366, 0.188, 9.421], [9.285, 9.105, 9.692], [8.05, 6.609, 2.514], [9.923, 4.92, 14.278], [6.641, 6.801, 12.226], [13.767, 5.827, 7.896], [13.034, 10.382, 8.579], [14.239, 9.523, 1.871]]}}, "structure_relaxed_by_dft": {"cubic_cell_side_angstrom": 15.373, "positions_angstrom": {"Se": [[2.737, 4.368, 13.199], [12.483, 14.758, 2.988], [5.565, 3.623, 3.578], [6.177, 0.887, 1.481], [0.039, 0.944, 4.159], [12.371, 2.631, 5.214]], "Si": [[2.422, 2.426, 14.4], [13.228, 0.554, 4.798], [14.092, 1.23, 0.384], [13.39, 3.901, 3.557], [0.73, 5.453, 13.352], [5.942, 5.6, 2.453], [5.624, 15.202, 14.905], [4.902, 11.992, 13.383], [5.011, 2.861, 1.486], [13.039, 0.474, 8.583], [14.608, 15.277, 2.262], [9.696, 4.832, 3.535]], "Te": [[4.549, 13.074, 0.278], [4.047, 3.157, 7.47], [0.742, 13.369, 1.666], [1.808, 10.311, 15.06], [7.711, 11.286, 10.66], [6.112, 4.503, 11.338], [2.579, 11.349, 12.602], [5.013, 6.208, 5.81], [7.28, 7.7, 8.704], [10.962, 1.904, 8.563], [3.751, 6.975, 8.819], [12.477, 14.35, 6.617], [11.29, 1.302, 12.573], [5.782, 13.638, 11.616], [12.218, 15.181, 14.72], [3.505, 7.802, 11.494], [0.172, 11.864, 8.096], [7.516, 1.63, 9.599], [14.695, 8.163, 6.5], [3.19, 0.062, 6.039], [9.073, 2.543, 13.617], [0.633, 7.261, 11.57], [10.708, 13.445, 10.241], [14.025, 12.255, 0.116], [9.37, 10.834, 7.095], [2.165, 4.685, 8.789], [3.378, 8.057, 15.352], [11.684, 4.092, 10.111], [3.297, 13.67, 3.802], [6.476, 0.677, 5.483], [6.742, 10.219, 13.616], [0.324, 1.125, 13.758], [4.439, 1.387, 13.297], [7.99, 15.049, 7.511], [9.274, 6.692, 12.378], [4.281, 7.28, 3.373], [14.17, 3.909, 12.818], [7.654, 14.57, 13.502], [7.937, 7.264, 5.83], [4.358, 10.549, 9.403], [10.18, 8.663, 14.096], [8.817, 13.995, 1.663], [15.221, 12.059, 5.336], [2.003, 9.484, 8.157], [13.137, 6.466, 12.266], [2.493, 2.588, 1.516], [13.599, 10.298, 11.488], [10.6, 8.575, 6.008], [15.169, 1.784, 8.169], [12.565, 10.601, 3.675], [10.31, 9.981, 2.12], [11.954, 6.019, 3.567], [5.606, 12.025, 7.359], [10.899, 11.133, 11.91], [9.142, 1.474, 4.667], [13.189, 7.704, 14.788], [0.359, 4.554, 4.336], [10.199, 11.96, 0.29], [5.763, 9.333, 0.757], [8.684, 4.208, 5.766], [5.798, 4.779, 0.057], [11.231, 6.189, 8.338], [9.455, 2.72, 2.187], [9.266, 12.708, 5.06], [7.633, 4.907, 9.02], [0.197, 7.226, 3.92], [3.051, 13.676, 8.159], [5.533, 10.281, 5.231], [4.781, 1.486, 9.574], [13.283, 3.535, 1.023], [0.406, 6.532, 0.214], [2.646, 11.232, 4.875], [7.158, 12.328, 3.22], [13.378, 14.351, 10.571], [1.313, 0.198, 9.799], [9.462, 9.097, 10.042], [8.231, 6.766, 2.702], [10.064, 4.959, 14.498], [6.362, 7.086, 12.343], [13.973, 5.892, 7.811], [13.291, 10.178, 8.765], [14.322, 9.941, 1.689]]}}, "run_times": ["melt and quench on a learned NEP in LAMMPS, and an anneal on PET-MAD-S 1.6, 6 runs (100 atoms): 903 to 981 s each on 4 vCPUs (AMD EPYC).", "r²SCAN+rVV10 relaxation in VASP, 6 runs (100 atoms): 1,102 to 2,819 s each on 16 vCPUs (AMD EPYC, Intel Xeon).", "a step, with no result, 4 runs: 93 to 8,728 s each on 16 vCPUs (AMD EPYC).", "r²SCAN+rVV10 elastic constants in VASP, 5 runs (100 atoms): 913 to 1,365 s each on 16 vCPUs (AMD EPYC, Intel Xeon).", "HSE06 levels in VASP, 4 runs (100 atoms): 175 to 467 s each on 16 vCPUs (AMD EPYC).", "r²SCAN optical spectrum in VASP, 4 runs (100 atoms): 517 to 647 s each on 16 vCPUs (AMD EPYC, Intel Xeon)."]}